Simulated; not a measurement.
{"formula": "SiC", "crystal": "4H-SiC", "space_group": "P6_3mc", "property": "how much a point defect lowers the lattice thermal conductivity", "of": {"defect": "La on C's site", "site": "2b (0.3333, 0.6667, 0.4381)", "charge": -1, "unpaired_electrons": 0, "guest's_distance_from_that_site_in_r²SCAN_Å": 0.65, "masses_amu": {"La": 138.9, "C": 12.0}, "1e20_per_cm3_as_percent_of_the_atoms": 0.1}, "series": ["Defects on C's site in 4H-SiC, at a charge of −1, as scatterers of heat", "La on C's site in 4H-SiC, at each charge, as a scatterer of heat", "La on C's site in different crystals, at a charge of −1, as a scatterer of heat"], "method": {"programs": "VASP 6.6.1 for the forces, phono3py 4.13 for three-phonon scattering and the Boltzmann equation, FourPhonon 1.3 for four-phonon scattering, and our own scripts for the sum over the three lowest branches, isotope scattering (by Tamura's formula), relaxations, force constants and T-matrix", "steps": ["The defect's spin and starting structure were taken from a separate search of ours in VASP, among several structures. By that search's energies in r²SCAN, set against HSE06's band edges, this is its stable charge for Fermi levels from 2.34 to 3.14 eV above the valence-band top, in a gap of 3.14 eV.", "It was relaxed in r²SCAN in supercells of 72 and 256 sites, and from r²SCAN's structure in HSE06 and in PBEsol in 72, each at that method's own lattice constants, in a uniform background charge. Since one k-point can distort a defect in the small supercell, r²SCAN relaxed it there with 3 symmetric ones, and the force that one alone then leaves was taken out of the other two methods' relaxations. Its distances and stretching constants are given for the large supercell in r²SCAN, and for the small one in the other two.", "In each of those, force constants were calculated for the guest and its first neighbours, and for any far-moved or spin-bearing atoms and their neighbours, by moves of ±0.02 Å, with symmetry used for equivalent atoms. In r²SCAN's small supercell that was done for the nearest 19 atoms, out to about the second neighbours, and every method takes the outer ones' part from there. HSE06 and PBEsol take the change from the small supercell to the large one from r²SCAN. Further out, to about 8 Å, the change in the force constants comes from the defect's strain and the pure crystal's third-order constants.", "Each phonon's rate of scattering is the T-matrix's, which holds to all orders for one defect in an endless crystal (after Mingo and others, 2010). It's averaged over the defect's orientations, multiplied by the concentration, and added to the phonon's other rates. A rate that is given for a frequency is a weighted mean over the phonons within about 12% of it, each scaled to it as the fourth power (or within about 20% and as the square, for the pure crystal's). So near a sharp resonance it can be far from the rate at that very frequency. Mass and bonds interfere, so their separate parts don't add up to the whole. A resonance here is a frequency at which one scattering channel's phase shift rises through an odd multiple of π/2, where that channel scatters as strongly as it can. It may be sharp or very broad, and is counted only if the shift goes on by at least 0.1π before it falls back. The shifts are found with the crystal's spectrum smoothed over about 0.2% of its highest frequency, so a resonance that needs a sharper feature of that spectrum, such as a flat band's edge, isn't counted. In 200 tests on coarser grids of frequencies and wavevectors, 96% gave the same result within 3%. In the others the lowest resonance moved by up to 60%, or was found on only one grid.", "The pure crystal was relaxed in each method, at 0 K and with no thermal expansion. HSE06's was relaxed in r²SCAN with the hybrid's change in the forces and stress added, as found in a supercell of 72 atoms.", "Its harmonic force constants come from moving each atom by ±0.02 Å, in r²SCAN in a supercell of 256 atoms. HSE06's and PBEsol's are those, plus the method's own difference from r²SCAN in 72 atoms. Each supercell has one k-point, away from Γ, and a cutoff of 420 eV. The dipoles' long-range part has VASP's Born charges in PBEsol, and the electronic permittivity in r²SCAN from our DFT code. It's multiplied by 1.02 in HSE06 and 0.92 in PBEsol, as fitted to their distant force constants.", "Its third- and fourth-order constants were fitted to the forces in small, randomly shaken supercells, in r²SCAN and in PBEsol. HSE06 has no fit of its own. It takes r²SCAN's, with the third order multiplied by 1.03, the ratio of the two methods' cubic forces in one shaken supercell.", "The conductivity is the lattice's alone, with three-phonon, four-phonon and natural isotope scattering, and is a mean over directions unless one is named. Relaxation times were summed over a mesh of 3,703 wavevectors, except in the three lowest branches, which our own script summed over 6,000 distinct ones that crowd towards Γ. There the three- and four-phonon rates are interpolated, with the three-phonon ones near Γ calculated on meshes two and four times as fine. For longer waves than were calculated, both are taken to fall as the square of the frequency. What the full solution of the Boltzmann equation adds to the relaxation times' result was taken from a mesh of 1,125 wavevectors, and the tunnelling between branches was added."], "known_error": "This method missed our pass mark against measurements at 300 K. For 11 impurities that give few free carriers, r²SCAN's added thermal resistivity is typically off by a factor of 1.6, either way, where the mark was 1.5. The worst three are off by 2.5 to 3, and the conductivity itself typically by 22%. Of 21 pairs of their samples that differ clearly, 15 are in the right order. A twelfth impurity gave no result. It's much worse for dopants that give free carriers. For five in Si, 3C-SiC and GaN, the measured added resistivity is typically four times r²SCAN's, and can be far more, probably because the carriers' own scattering is left out. So these values aren't those of a crystal with that many free carriers. The change in the force constants is cut off beyond the nearest atoms, in every method alike. Against r²SCAN's own forces for a frozen sound wave, on ten dopants, that put the bonds' part of the scattering off by about 10% in the middle of the acoustic band, and by a typical factor of 1.5 (2.7 at worst) at the lowest frequencies tested, either way. Against published calculations of 12 defects, r²SCAN's added resistivity is within 40% for nine. For three shallow dopants it's about two to four times smaller than theirs, which we haven't explained."}, "results": {"r²SCAN": {"mean_conductivity_at_300_K_without_free_carriers_W_per_m_K": {"pure": 412, "1e17 per cm³": 406, "1e18 per cm³": 371, "1e19 per cm³": 262, "1e20 per cm³": 103, "1e21 per cm³": 29.1}, "defects_per_cm3_that_lower_it_by": {"a tenth": 1e+18, "half": 2.2e+19}, "with_1e20_defects_per_cm3": {"fall_at_300_K_percent": 75, "added_thermal_resistivity_at_300_K_m_K_per_kW": 7.2, "conductivity_at_300_K_with_part_of_the_scattering_W_per_m_K": {"the change of mass alone": 137, "the change of the bonds alone": 179}, "other_conductivities_W_per_m_K": {"across c, at 300 K": {"pure": 438, "with_defects": 106}, "along c, at 300 K": {"pure": 360, "with_defects": 98.0}, "at 200 K": {"pure": 898, "with_defects": 148}, "at 400 K": {"pure": 260, "with_defects": 84.1}, "at 600 K": {"pure": 150, "with_defects": 64.0}, "with boundaries that limit free paths to 20 nm, at 300 K": {"pure": 32.1, "with_defects": 20.7}, "with boundaries that limit free paths to 100 nm, at 300 K": {"pure": 93.8, "with_defects": 38.0}, "with boundaries that limit free paths to 1000 nm, at 300 K": {"pure": 233, "with_defects": 55.9}}, "below_which_half_of_the_heat_is_carried_by_relaxation_times_at_300_K": {"frequency_THz": {"pure": 5.1}, "free_path_nm": {"pure": 700}}, "mean_scattering_rates_of_phonons_at_300_K_per_ns": {"2 THz": {"by_the_defects": 3.7, "by_their_mass_alone": 2.0, "by_their_bonds_alone": 0.42, "in_the_pure_crystal": 1.9}, "3 THz": {"by_the_defects": 120, "by_their_mass_alone": 18, "by_their_bonds_alone": 2.5, "in_the_pure_crystal": 6.6}, "4 THz": {"by_the_defects": 520, "by_their_mass_alone": 170, "by_their_bonds_alone": 10, "in_the_pure_crystal": 6.6}, "6 THz": {"by_the_defects": 88, "by_their_mass_alone": 230, "by_their_bonds_alone": 110, "in_the_pure_crystal": 22}, "8 THz": {"by_the_defects": 190, "by_their_mass_alone": 72, "by_their_bonds_alone": 240, "in_the_pure_crystal": 30}, "12 THz": {"by_the_defects": 200, "by_their_mass_alone": 77, "by_their_bonds_alone": 180, "in_the_pure_crystal": 100}}}, "lowest_resonance": {"frequency_THz": 3.4}, "the_guest's_neighbours": [{"to": "1 Si", "distance_Å": 2.61, "stretching_constant_eV_per_Å2": 8.9}, {"to": "2 C", "distance_Å": 2.65, "stretching_constant_eV_per_Å2": 2.3}, {"to": "2 Si", "distance_Å": 2.7, "stretching_constant_eV_per_Å2": 7.2}, {"to": "1 Si", "distance_Å": 2.73, "stretching_constant_eV_per_Å2": 10.1}, {"to": "2 C", "distance_Å": 2.75, "stretching_constant_eV_per_Å2": 1.1}], "C's_neighbours_in_the_pure_crystal": [{"to": "3 Si", "distance_Å": 1.88, "stretching_constant_eV_per_Å2": 10.3}, {"to": "1 Si", "distance_Å": 1.89, "stretching_constant_eV_per_Å2": 9.6}], "principal_stiffnesses_against_moving_that_atom_alone_eV_per_Å2": {"La": [13.4, 15.7, 18.1], "C in the pure crystal": [25.0, 25.5, 25.5]}}, "HSE06": {"mean_conductivity_at_300_K_without_free_carriers_W_per_m_K": {"pure": 454, "1e17 per cm³": 446, "1e18 per cm³": 405, "1e19 per cm³": 278, "1e20 per cm³": 107, "1e21 per cm³": 30.2}, "defects_per_cm3_that_lower_it_by": {"a tenth": 9.1e+17, "half": 1.9e+19}, "with_1e20_defects_per_cm3": {"fall_at_300_K_percent": 76, "added_thermal_resistivity_at_300_K_m_K_per_kW": 7.1, "conductivity_at_300_K_with_part_of_the_scattering_W_per_m_K": {"the change of mass alone": 143, "the change of the bonds alone": 190}, "other_conductivities_W_per_m_K": {"across c, at 300 K": {"pure": 482, "with_defects": 110}, "along c, at 300 K": {"pure": 396, "with_defects": 102}, "at 200 K": {"pure": 973, "with_defects": 152}, "at 400 K": {"pure": 287, "with_defects": 87.7}, "at 600 K": {"pure": 165, "with_defects": 67.2}, "with boundaries that limit free paths to 20 nm, at 300 K": {"pure": 33.0, "with_defects": 21.2}, "with boundaries that limit free paths to 100 nm, at 300 K": {"pure": 98.2, "with_defects": 38.9}, "with boundaries that limit free paths to 1000 nm, at 300 K": {"pure": 251, "with_defects": 57.2}}, "below_which_half_of_the_heat_is_carried_by_relaxation_times_at_300_K": {"frequency_THz": {"pure": 5.1}, "free_path_nm": {"pure": 820}}, "mean_scattering_rates_of_phonons_at_300_K_per_ns": {"2 THz": {"by_the_defects": 3.6, "by_their_mass_alone": 2.0, "by_their_bonds_alone": 0.4, "in_the_pure_crystal": 1.8}, "3 THz": {"by_the_defects": 120, "by_their_mass_alone": 18, "by_their_bonds_alone": 2.5, "in_the_pure_crystal": 6.0}, "4 THz": {"by_the_defects": 520, "by_their_mass_alone": 170, "by_their_bonds_alone": 10, "in_the_pure_crystal": 5.9}, "6 THz": {"by_the_defects": 91, "by_their_mass_alone": 220, "by_their_bonds_alone": 110, "in_the_pure_crystal": 20}, "8 THz": {"by_the_defects": 200, "by_their_mass_alone": 73, "by_their_bonds_alone": 250, "in_the_pure_crystal": 30}, "12 THz": {"by_the_defects": 200, "by_their_mass_alone": 77, "by_their_bonds_alone": 190, "in_the_pure_crystal": 91}}}, "lowest_resonance": {"frequency_THz": 3.4}, "the_guest's_neighbours": [{"to": "1 Si", "distance_Å": 2.61, "stretching_constant_eV_per_Å2": 9.5}, {"to": "2 C"}, {"to": "2 Si", "distance_Å": 2.68, "stretching_constant_eV_per_Å2": 8.3}, {"to": "1 Si", "distance_Å": 2.72, "stretching_constant_eV_per_Å2": 10.4}, {"to": "2 C", "distance_Å": 2.73, "stretching_constant_eV_per_Å2": 1.1}], "C's_neighbours_in_the_pure_crystal": [{"to": "3 Si", "distance_Å": 1.88, "stretching_constant_eV_per_Å2": 10.8}, {"to": "1 Si", "distance_Å": 1.89, "stretching_constant_eV_per_Å2": 10.1}], "principal_stiffnesses_against_moving_that_atom_alone_eV_per_Å2": {"La": [14.3, 16.0, 18.9], "C in the pure crystal": [25.8, 26.3, 26.3]}}, "PBEsol": {"mean_conductivity_at_300_K_without_free_carriers_W_per_m_K": {"pure": 415, "1e17 per cm³": 408, "1e18 per cm³": 370, "1e19 per cm³": 253, "1e20 per cm³": 97.4, "1e21 per cm³": 27.6}, "defects_per_cm3_that_lower_it_by": {"a tenth": 8.9e+17, "half": 1.9e+19}, "with_1e20_defects_per_cm3": {"fall_at_300_K_percent": 77, "added_thermal_resistivity_at_300_K_m_K_per_kW": 7.9, "conductivity_at_300_K_with_part_of_the_scattering_W_per_m_K": {"the change of mass alone": 132, "the change of the bonds alone": 162}, "other_conductivities_W_per_m_K": {"across c, at 300 K": {"pure": 440, "with_defects": 100}, "along c, at 300 K": {"pure": 363, "with_defects": 92.2}, "at 200 K": {"pure": 888, "with_defects": 136}, "at 400 K": {"pure": 262, "with_defects": 79.7}, "at 600 K": {"pure": 151, "with_defects": 61.0}, "with boundaries that limit free paths to 20 nm, at 300 K": {"pure": 31.6, "with_defects": 20.4}, "with boundaries that limit free paths to 100 nm, at 300 K": {"pure": 92.0, "with_defects": 36.8}, "with boundaries that limit free paths to 1000 nm, at 300 K": {"pure": 230, "with_defects": 53.3}}, "below_which_half_of_the_heat_is_carried_by_relaxation_times_at_300_K": {"frequency_THz": {"pure": 4.9}, "free_path_nm": {"pure": 850}}, "mean_scattering_rates_of_phonons_at_300_K_per_ns": {"2 THz": {"by_the_defects": 5.3, "by_their_mass_alone": 2.4, "by_their_bonds_alone": 0.61}, "3 THz": {"by_the_defects": 420, "by_their_mass_alone": 23, "by_their_bonds_alone": 3.9, "in_the_pure_crystal": 6.0}, "4 THz": {"by_the_defects": 300, "by_their_mass_alone": 250, "by_their_bonds_alone": 17, "in_the_pure_crystal": 5.8}, "6 THz": {"by_the_defects": 110, "by_their_mass_alone": 160, "by_their_bonds_alone": 190, "in_the_pure_crystal": 23}, "8 THz": {"by_the_defects": 200, "by_their_mass_alone": 67, "by_their_bonds_alone": 240, "in_the_pure_crystal": 35}, "12 THz": {"by_the_defects": 200, "by_their_mass_alone": 85, "by_their_bonds_alone": 180, "in_the_pure_crystal": 100}}}, "lowest_resonance": {"frequency_THz": 3.1}, "the_guest's_neighbours": [{"to": "1 Si", "distance_Å": 2.6, "stretching_constant_eV_per_Å2": 9.0}, {"to": "2 C"}, {"to": "2 Si", "distance_Å": 2.69, "stretching_constant_eV_per_Å2": 7.8}, {"to": "2 C", "distance_Å": 2.73, "stretching_constant_eV_per_Å2": 1.1}, {"to": "1 Si", "distance_Å": 2.74, "stretching_constant_eV_per_Å2": 9.2}], "C's_neighbours_in_the_pure_crystal": [{"to": "3 Si", "distance_Å": 1.88, "stretching_constant_eV_per_Å2": 10.4}, {"to": "1 Si", "distance_Å": 1.9, "stretching_constant_eV_per_Å2": 9.7}], "principal_stiffnesses_against_moving_that_atom_alone_eV_per_Å2": {"La": [12.8, 14.5, 17.8], "C in the pure crystal": [23.9, 24.5, 24.5]}}}, "structure": {"host": {"cell_in_Å": {"r²SCAN": {"a": 3.076, "c": 10.071}, "HSE06": {"a": 3.069, "c": 10.048}, "PBEsol": {"a": 3.079, "c": 10.08}}, "sites_in_r²SCAN": [["Si", "2a", 0.0, 0.0, 0.0], ["Si", "2b", 0.3333, 0.6667, 0.25], ["C", "2a", 0.0, 0.0, 0.1874], ["C", "2b", 0.3333, 0.6667, 0.4381]], "starting_structure": "a calculated one from the Alexandria database"}, "the_guest's_place_in_r²SCAN_as_fractions_of_the_cell": [0.122, 0.562, 0.406], "nearby_atoms_in_r²SCAN_in_Å_from_the_guest_with_x_along_a_and_y_in_the_plane_of_a_and_b": [["La", 0.0, 0.0, 0.0], ["Si", 0.52, 0.3, -2.54], ["C", -2.62, 0.24, 0.3], ["C", -1.1, -2.39, 0.3], ["Si", 0.5, -2.32, 1.29], ["Si", -1.76, 1.6, 1.29], ["Si", 2.18, 1.25, 1.06], ["C", 0.48, -1.55, -2.22], ["C", -1.1, 1.18, -2.22], ["Si", -2.62, 0.27, -1.6], ["Si", -1.08, -2.41, -1.6], ["C", -1.01, 2.97, 0.29], ["C", 2.07, -2.36, 0.29], ["Si", -2.63, -1.52, 0.97], ["C", 2.1, 1.21, -2.21], ["C", 0.49, -1.47, 2.93], ["C", -1.02, 1.16, 2.92]]}, "notes": {"on all the methods": ["These values are for this defect alone, spread at random, with no clusters or precipitates. The higher concentrations may be far more than the crystal can dissolve.", "A charged defect comes with free carriers or with other defects that balance its charge, and their own scattering is left out, as is any heat that carriers conduct. For a shallow dopant, the free carriers can scatter more than the dopant does.", "The charge's pull on the ions is included only within the supercell. In 16 tests in r²SCAN, carrying it on to 11 Å by Coulomb's law typically raised the added resistivity by about 10% (from −4 to +21%), so it's probably a little low here, unless other charges screen that pull. The rates at the lowest frequencies typically rose by half, and at most nearly threefold, while some others fell. In 56 more tests it moved the lowest resonance by over 10% in about a tenth, and at most by a factor of two.", "In r²SCAN the guest has moved 0.7 Å off the site of the C that it replaces, so it isn't a plain substitution.", "Spin–orbit coupling is left out.", "In r²SCAN, the added resistivity at 1e20 per cm³ changes by 5.1% without the finest mesh of wavevectors, by relaxation times, and by 2.1% if the second neighbours' own force constants come from the strain alone.", "In the small supercell, one k-point leaves a force of up to 0.24 eV/Å in r²SCAN on the structure that was relaxed with several. So the defect feels its periodic images strongly there, and the other methods' differences from r²SCAN are less sure.", "The pure crystal's own force constants and scattering rates were calculated once beforehand, in 392 core-hours, which the runs below leave out.", "VASP prints its BRMIX warning once in a charged cell's first, rough run, since that starts from neutral atoms' density. That one is harmless."]}, "run_times": ["r²SCAN relaxation in VASP, 3 runs (72 to 256 atoms): 370 to 1,851 s each on 32 vCPUs (AMD EPYC, Intel Xeon).", "r²SCAN relaxation in VASP (72 atoms): 59 s on 16 vCPUs (AMD EPYC).", "r²SCAN force constants in VASP (72 atoms): 9,012 s on 16 vCPUs (AMD EPYC).", "the change in the force constants, and the supercell's stability, 4 runs: 1 to 2 s each on 4 vCPUs (AMD EPYC, Intel Xeon).", "r²SCAN force constants in VASP, 9 runs (256 atoms): 1,167 to 2,643 s each on 32 vCPUs (AMD EPYC, Intel Xeon).", "the T-matrix, and the Boltzmann equation in phono3py, 3 runs: 257 to 409 s each on 16 vCPUs (AMD EPYC, Intel Xeon).", "the scattering's phase shifts, for any resonances, 3 runs: 71 to 90 s each on 16 vCPUs (AMD EPYC).", "HSE06 relaxation in VASP (72 atoms): 307 s on 16 vCPUs (Intel Xeon).", "HSE06 force constants in VASP, 2 runs (72 atoms): 2,061 to 2,523 s each on 16 vCPUs (Intel Xeon).", "PBEsol relaxation in VASP (72 atoms): 103 s on 16 vCPUs (AMD EPYC).", "PBEsol force constants in VASP (72 atoms): 645 s on 16 vCPUs (Intel Xeon)."]}